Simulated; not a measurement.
{"formula": "Sc3MgC4", "space_group": "Immm", "property": "electric field gradients and quadrupole couplings", "method": {"name": "r²SCAN", "program": "dft", "known_error": "In our tests on 74 crystals, 83 quadrupole couplings of various elements lay typically 10% from the measured ones, and within 25% four times in five, though small ones can be far off."}, "notes": ["The gradients are for atoms at rest. Vzz is the tensor's principal value of largest size. A coupling is the size of eQVzz/h, for the isotope's tabulated quadrupole moment Q (Stone, IAEA, INDC(NDS)-0833, 2021). A site's number counts its element's sites in the structure's order."], "caution": "Some of these results are doubtful; see the notes after them.", "values": {"sites": {"Sc1": {"Vzz_1e21_V_per_m2": -2.21, "asymmetry": 0.04, "Vzz_axis": "along b", "isotope": "45Sc", "quadrupole_coupling_size_MHz": 11.7, "highest_NQR_line_MHz": 2.52}, "Sc2": {"Vzz_1e21_V_per_m2": 2.64, "asymmetry": 0.46, "Vzz_axis": "along a", "isotope": "45Sc", "quadrupole_coupling_size_MHz": 14.0, "highest_NQR_line_MHz": 2.94}, "Mg": {"Vzz_1e21_V_per_m2": 0.46, "asymmetry": 0.04, "isotope": "25Mg", "quadrupole_coupling_size_MHz": 2.19, "highest_NQR_line_MHz": 0.657}, "C": {"Vzz_1e21_V_per_m2": -1.67, "asymmetry": 0.36}}}, "structure": {"cell": {"a": 3.394, "b": 4.606, "c": 12.4}, "sites": [["Sc", "2a", 0, 0, 0], ["Sc", "4j", 0.5, 0, 0.3105], ["Mg", "2c", 0.5, 0.5, 0], ["C", "8l", 0, 0.3463, 0.3682]], "relaxed_in": "r²SCAN", "starting_structure": "a calculated one from the Alexandria database"}, "ground_state": {"method": "r²SCAN", "program": "dft", "energy_above_hull_meV_per_atom": 30, "magnetic_order": "none"}, "notes_on_the_results": {"notes": ["At Mg and C, a coarser mesh of k-points may change the gradient by up to a quarter, or by 0.04 × 10²¹ V/m² where it is small."]}, "run_times": {"this_property": ["r²SCAN single point with electric field gradients, 2 runs (8 atoms): 6 s (1,875 k-points) and 10 s (4,500 k-points) on 16 vCPUs (AMD EPYC)."]}}